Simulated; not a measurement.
{"formula": "AcGa(PO4)2", "space_group": "P-3", "property": "effective masses", "method": {"name": "r²SCAN without spin–orbit coupling or phonons, as the bare bands' conductivity masses, averaged over each edge's carriers at 300 K", "program": "The DFT code and BoltzTraP2 26.3.1", "known_error": "In our tests against HSE06 with spin–orbit coupling, r²SCAN's mean masses were 8% off for the electrons of 12 semiconductors and 13% off for the holes of nine, which were mostly too light."}, "notes": ["A carrier's mass is the harmonic mean over directions.", "The distance to the next band is the least at one k-point, among the states within 0.1 eV of the edge.", "Spin–orbit coupling on its heavy atoms can change the masses markedly.", "The remaining notes are on the crystal's structure and ground state.", "The gap in r²SCAN is typically 20 to 30% too narrow, by our tests."], "structure": {"cell": {"a": 4.89, "c": 7.104}, "sites": [["Ga", "1a", 0, 0, 0], ["Ac", "1b", 0, 0, 0.5], ["P", "2d", "1/3", "2/3", 0.2351], ["O", "2d", "1/3", "2/3", 0.4524], ["O", "6g", 0.0718, 0.3382, 0.1736]], "relaxed_in": "r²SCAN", "starting_structure": "a calculated one from the Alexandria database"}, "values": {"electron_mass_mₑ": 0.46, "electron_density_of_states_mass_mₑ": 0.45, "effective_density_of_conduction_states_at_300_K_per_cm3": 7.6e+18, "conduction_bottom_at": "Γ", "distance_to_the_next_conduction_band_eV": 1.71, "hole_mass_mₑ": 2.1, "hole_masses_by_direction_mₑ": {"in the ab plane": 2.2, "along c": 1.9}, "hole_density_of_states_mass_mₑ": 3.8, "effective_density_of_valence_states_at_300_K_per_cm3": 1.8e+20, "valence_top_at": "A", "distance_to_the_next_valence_band_eV": 0.0}, "ground_state": {"method": "r²SCAN", "program": "dft", "energy_above_hull_meV_per_atom": 17, "magnetic_order": "none"}, "notes_on_the_results": {"notes": ["Two bands meet at the valence top, to within 5 meV."]}, "run_times": {"this_property": ["r²SCAN single point with band energies (12 atoms, 72 k-points, bands at 68 k-points): 20 s on 4 vCPUs (Intel Xeon).", "r²SCAN single point with band energies, 4 runs (12 atoms, 72 k-points): from 14 s (bands at 292 k-points) to 17 s (bands at 320 k-points) on 16 vCPUs (Intel Xeon), summing to 64 s.", "BoltzTraP2, band interpolation and Boltzmann transport (12 atoms, 5 bands, 587 irreducible k-points): 9 s on 4 vCPUs (AMD EPYC).", "Together these used 19 vCPU-minutes."]}}